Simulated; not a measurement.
{"formula": "CaZrGeO5", "space_group": "C2/c", "property": "relaxed structure and formation energy", "method": {"name": "r²SCAN", "program": "dft", "known_error": "On oxides and halides in our tests, it missed measured formation enthalpies by 0.07 eV per atom and volumes by 1% on average. Its competing phases and elements may have used any of our builds. Put on one zero, their energies agreed within 0.13 meV per atom in nine of ten, but about one magnetic run in fifty ended in another state."}, "notes": ["A learned potential took the relaxation's first steps, and DFT finished it. No distortion of lower symmetry was looked for, except any that an order of spins or orbitals brings, so the crystal may be unstable against one.", "The hull is built from a list of measured and predicted phases of these elements, in the same method. Most of those were relaxed by a learned potential and then loosely by DFT, which in a few left the potential's cell as it was.", "In our tests the cohesive energies of 22 transition metals missed by 0.4 eV per atom on average, and a compound carries its elements' errors in proportion.", "A label such as O1 counts that element's sites, in the structure's order.", "The formation energy is relative to fcc Ca, ω-Zr (lower in r²SCAN than its usual form), diamond Ge and O₂ molecules.", "The gap in r²SCAN is typically 20 to 30% too narrow, by our tests."], "values": {"formation_energy_eV_per_atom": -2.975, "energy_above_hull_meV_per_atom": 13, "cohesive_energy_eV_per_atom": 6.21, "band_gap_eV": 4.54, "gap_is_direct": true, "least_direct_gap_eV": 4.54, "density_g_per_cm3": 4.4, "volume_Å3_per_atom": 13.4, "magnetic_order": "none", "dimensions_of_bonding": 3, "is_polar": false, "nearest_neighbours_Å": {"Ge–O": 1.75, "Zr–O": 2.02, "Ca–O": 2.24}, "neighbours": {"Ca": "7 O (5 at 2.24 to 2.48 and 2 at 2.80 Å) [2 more O at 3.32 Å]", "Zr": "6 O (2 at 2.02, 2 at 2.11 and 2 at 2.15 Å) [ZrO₆ octahedron, angles 85 to 95°]", "Ge": "4 O (2 at 1.75 and 2 at 1.76 Å) [GeO₄ tetrahedron, angles 102 to 115°]", "O1": "2 Zr at 2.02 Å (135° apart) and 1 Ca at 2.24 Å", "O2": "1 Ge at 1.76 Å, 1 Zr at 2.15 Å (Ge–O–Zr 126°) and 2 Ca at 2.47 and 2.80 Å", "O3": "1 Ge at 1.75 Å, 1 Zr at 2.11 Å (Ge–O–Zr 136°) and 1 Ca at 2.48 Å"}, "shortest_distances_of_other_pairs_Å": {"Ca–Ge": 3.18, "Zr–Ge": 3.48, "Ca–Zr": 3.54, "Zr–Zr": 3.73}, "lowest_mixture_of_other_formulas": [{"formula": "CaGeO3", "space_group": "I4_1/a", "share_of_atoms": 0.625, "formation_energy_eV_per_atom": -2.536, "structure_is_from": "the Materials Project"}, {"formula": "ZrO2", "space_group": "P2_1/c", "share_of_atoms": 0.375, "formation_energy_eV_per_atom": -3.742, "structure_is_from": "the Materials Project"}], "energy_above_that_mixture_meV_per_atom": 13}, "structure": {"cell": {"a": 6.84, "b": 9.148, "c": 7.455, "beta": 113.18}, "sites": [["Ca", "4e", 0, 0.3305, 0.25], ["Zr", "4a", 0, 0, 0], ["Ge", "4e", 0, 0.6784, 0.25], ["O", "4e", 0, 0.0854, 0.25], ["O", "8f", 0.113, 0.2111, 0.6231], ["O", "8f", 0.1778, 0.4425, 0.9181]], "relaxed_in": "r²SCAN", "before_relaxation": {"source": "a guess, made by putting other elements into a known structure and scaling its cell", "space_group": "C2/c", "cell": {"a": 6.965, "b": 9.21, "c": 7.553, "beta": 113.77}, "sites": [["Ca", "4e", 0, 0.3272, 0.25], ["Zr", "4a", 0, 0, 0], ["Ge", "4e", 0, 0.6778, 0.25], ["O", "4e", 0, 0.0814, 0.25], ["O", "8f", 0.1071, 0.2114, 0.6176], ["O", "8f", 0.1817, 0.4449, 0.9151]]}}, "notes_on_the_results": {"notes": ["Through its 7 O, Ca shares edges with 2 Ca, 4 Zr and 1 Ge, and corners with 4 Ge. Through its 6 O, Zr shares edges with 4 Ca, and corners with 2 Zr (Zr–O–Zr 135°) and 4 Ge. Through its 4 O, Ge shares an edge with 1 Ca, and corners with 4 Ca and 4 Zr.", "Another structure of this formula, one from the Materials Project in space group P-1, lies 3 meV per atom below the crystal, which counts as a tie, and has nearly the same volume.", "No moments survive from a start with parallel spins.", "The band gap is direct, at Γ."]}, "run_times": {"relaxation_and_ground_state": ["The learned potential PET-MAD, first guess at the structure, which DFT may not use (16 atoms): 17 s on 4 vCPUs (AMD EPYC).", "r²SCAN single point (16 atoms, 45 k-points, spin-polarised): 15 s on 4 vCPUs (AMD EPYC).", "r²SCAN single point (16 atoms, 192 k-points): 7 s on 16 vCPUs (AMD EPYC).", "r²SCAN relaxation (16 atoms, 45 k-points, 5 steps): 7 s on 16 vCPUs (AMD EPYC).", "r²SCAN single point with band energies (16 atoms, 45 k-points, bands at 116 k-points): 11 s on 16 vCPUs (AMD EPYC).", "r²SCAN single point with band energies (16 atoms, 45 k-points, bands at 6 k-points): 9 s on 4 vCPUs (AMD EPYC).", "Together these used 9.4 vCPU-minutes."]}}